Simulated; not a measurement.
{"formula": "MnScWO6", "space_group": "P4_2nm", "property": "altermagnetism and spin splitting", "method": {"name": "r²SCAN+U (U = 1.7 eV on Mn and 3 eV on W)", "program": "dft", "known_error": "Its classing of a given order agreed with a second analysis for all 137 antiferromagnets in our tests, so it is as sure as the calculated order and structure."}, "notes": ["These values belong to the calculated collinear order, which may well not be the real one, and another order would have others.", "In the calculated order, spins are opposed in half of the Mn–Mn pairs at 4.74 Å and in half at 5.63 Å. The real crystal's pattern can be another.", "The values leave out spin–orbit coupling.", "The remaining notes are on the crystal's structure and ground state.", "In our tests on oxides, the gap in r²SCAN with a U missed measured ones by 0.5 eV on average, and was about as often too wide as too narrow.", "r²SCAN+U can choose the wrong magnetic order, or give one to a crystal that really has none."], "structure": {"cell": {"a": 4.743, "c": 9.043}, "sites": [["Mn", "2a", 0, 0, 0], ["Sc", "2a", 0, 0, 0.3311], ["W", "2a", 0, 0, 0.6645], ["O", "4c", 0.1841, 0.1841, 0.834], ["O", "4c", 0.1902, 0.1902, 0.5172], ["O", "4c", 0.2065, 0.2065, 0.1619]], "relaxed_in": "r²SCAN+U (U = 1.7 eV on Mn and 3 eV on W)", "starting_structure": "a calculated one from the Alexandria database"}, "values": {"is_altermagnet": false, "largest_spin_moment_within_a_sphere_μB": 3.37, "best_other_order_less_best_altermagnet_meV_per_magnetic_atom": -11}, "ground_state": {"method": "r²SCAN+U", "program": "dft", "energy_above_hull_meV_per_atom": 34, "magnetic_order": "antiferromagnetic"}, "notes_on_the_results": {"notes": ["It isn't an altermagnet, since a translation takes one spin's atoms to the other's, which makes the two spins' bands the same at every k-point. Of the orders that were searched, the best altermagnet lies 11 meV per Mn higher. That compares the best order of each sort on the structure and k-points of the search's rougher runs, and so leaves out what each gains by relaxing."]}}